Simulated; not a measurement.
{"formula": "Sc3CuAu2In3", "space_group": "P-62m", "property": "Mössbauer parameters", "of": {"nucleus": "197Au"}, "method": {"name": "r²SCAN", "program": "dft", "known_error": "Those of linear gold(I) were 11 to 38% too small, and those of square-planar gold(III) up to 1.9 mm/s off, most of all where the measured one is near zero."}, "notes": ["Spin–orbit coupling is left out, which can move the gradients at and beside Au and In. In our tests it moved some heavy elements' by next to nothing, and Bi's in Bi₂Se₃ by over half.", "The line was fitted to shifts from −1.47 to +2.45 mm/s, so one outside that range may be further off."], "values": {"sites": {"Au": {"isomer_shift_mm_per_s": null, "quadrupole_splitting_mm_per_s": 1.64, "Vzz_1e21_V_per_m2": 15.4, "asymmetry": 0, "Vzz_axis": "along c"}}}, "structure": {"cell": {"a": 7.567, "c": 3.552}, "sites": [["Sc", "3f", 0.3967, 0, 0], ["Cu", "1a", 0, 0, 0], ["Au", "2d", "1/3", "2/3", 0.5], ["In", "3g", 0.7403, 0, 0.5]], "relaxed_in": "r²SCAN", "starting_structure": "a calculated one from the Open Quantum Materials Database"}, "ground_state": {"method": "r²SCAN", "program": "dft", "energy_above_hull_meV_per_atom": 0, "magnetic_order": "none"}, "notes_on_the_results": {"notes": ["The parameters are for atoms at rest. Velocities are for the γ ray of 77.3 keV. The splitting has the sign of eQVzz, for the ground level's tabulated quadrupole moment Q of +547 mb (Stone, IAEA, INDC(NDS)-0833, 2021).", "At Au the isomer shift comes out as +4.89 mm/s.", "By Löwdin's projections in the DFT code, Au's d orbitals hold 9.56 electrons, and dxy + dx²−y² − (dxz + dyz)/2 − dz² is −0.04, with z along the axis of Vzz. These counts move charge from anions to cations, so they compare only between sites with like neighbours, and to about 0.03 electron. A positive imbalance makes Vzz more positive, but uneven p orbitals, which aren't counted, often outweigh it.", "The isomer shift is against a source in Pt, from the density at the nucleus by a straight line that is fitted to the measured shifts of 12 sites. It misses those by nearly a fifth of their range, so the shift isn't given as a value."]}, "run_times": {"this_property": ["r²SCAN single point with electric field gradients (9 atoms, 2,783 k-points): 2.9 min on 4 vCPUs (Intel Xeon).", "r²SCAN single point with electric field gradients on a coarser k-mesh as a check (9 atoms, 1,458 k-points): 59 s on 4 vCPUs (Intel Xeon).", "r²SCAN single point (9 atoms, 686 k-points): 29 s on 4 vCPUs (AMD EPYC).", "Together these used 17 vCPU-minutes."]}}